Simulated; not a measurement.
{"material": "amorphous B₃₄Al₂₅P₂₅Si₁₆ oxide", "family": "silicate glasses and oxynitrides", "design": {"base": "B", "second": "Al", "second_percent": 25, "third": "P", "third_percent": 25, "fourth": "Si", "fourth_percent": 16, "nitrogen": 0}, "nominal_atomic_percent": {"Al": 8.83, "B": 12.01, "O": 64.66, "P": 8.83, "Si": 5.65}, "method": "One cell of this glass, which learned potentials quenched from the melt and DFT then relaxed. One cell's values scatter about the glass's. Springs kept the hot anions from pairing. So fast a quench leaves more disorder than a real glass has, and the composition may really crystallise or unmix. VASP then calculated the cells in r²SCAN+rVV10 at one k-point, without spin. A cell counts as relaxed if no force is over 0.15 eV/Å. A learned potential proposes how the ions follow a strain or a field, and directions in which it slides are pinned. That can leave one cell's modulus a fifth too high. The moduli are Voigt's averages, an upper bound. Neighbours are counted within 1.32 times the cation's usual distance to its three nearest anions, and their means are over the cations. The mean bond length averages each kind of bond's median. The formation energy is from the elements' crystals and molecules, whose runs had their own cutoff and k-meshes, with no correction. The electrons' responses are plain r²SCAN's. The spectrum is of independent electrons on a finer mesh, with the empty bands raised by HSE06's shift. Tauc's line is fitted where α is 30,000 to 200,000 per cm, and no gap is given where it ends well below the cells' lowest transitions. The index is at 633 nm, from ε∞ in a finite field, with that spectrum's dispersion.", "check_against_measurements": {"summary": "Against measurements on dense films and bulk glasses of oxides and oxynitrides, this method's mean error, and its root-mean-square error in a change, were: density 1% low and 5% (45 cases); Young's modulus 18% low and 21% (29 cases); index 1% high and 3% (34 cases); dielectric constant κ 3% low and 37% (76 cases); Tauc gap 13% low and 23% (31 cases, and 1 with no value). Over amorphous materials of all sorts, they were 1% high and 2% for 50 bond lengths, and 1% high and 13% for 53 coordination numbers. No formation energy or thermal conductivity was compared.", "properties": {"density": {"bar": "met", "least_change_taken_as_resolved": "12%"}, "Young's modulus": {"bar": "missed, with an error in a change of 21% (23% among films), against a bar of 11% and 64% for predicting no change", "least_change_taken_as_resolved": "26%"}, "refractive index": {"bar": "missed, with an error in a change of 4.1% among films, against a bar of 3.5% and 19% for predicting no change", "least_change_taken_as_resolved": "7%"}, "dielectric constant κ": {"bar": "missed, with an error in a change of 37% (45% among films), against a bar of 15% and 90% for predicting no change", "least_change_taken_as_resolved": "57%"}, "Tauc gap": {"bar": "missed, with an error in a change of 23%, against a bar of 9% and 39% for predicting no change", "least_change_taken_as_resolved": "26%"}, "mean bond length": {"bar": "missed, with an error in a change of 2.7% among films, against a bar of 2% and 22% for predicting no change", "least_change_taken_as_resolved": "4%"}, "mean coordination number": {"bar": "missed, with an error in a change of 13% (15% among films), against a bar of 10% and 69% for predicting no change", "least_change_taken_as_resolved": "17%"}}}, "atoms_in_the_cell": {"Al": 9, "B": 12, "O": 66, "P": 9, "Si": 6}, "density_g_per_cm3": 2.215, "youngs_modulus_gpa": 47.494, "mean_coordination": 3.694, "mean_bond_length_angstrom": 1.564, "formation_energy_ev_per_atom": -2.674, "static_dielectric_constant": 4.045, "refractive_index": 1.485, "tauc_gap_ev": 7.429, "bulk_modulus_gpa": 29.146, "shear_modulus_gpa": 19.331, "electronic_dielectric_constant": 2.181, "hse06_gap_between_levels_at_gamma_ev": 6.416, "failures": [], "structure_from_the_learned_potential": {"cubic_cell_side_angstrom": 11.189, "positions_angstrom": {"Al": [[4.289, 4.069, 0.559], [7.461, 10.252, 9.639], [0.749, 0.346, 1.992], [6.537, 2.161, 9.041], [1.067, 9.554, 9.365], [8.127, 3.113, 6.767], [5.423, 11.045, 2.589], [4.334, 3.218, 7.074], [3.726, 7.422, 5.266]], "B": [[1.705, 3.261, 7.905], [1.547, 8.216, 0.699], [0.306, 6.05, 0.285], [5.281, 0.609, 10.913], [9.175, 5.371, 0.149], [1.258, 1.548, 4.141], [3.85, 8.894, 1.528], [7.423, 0.336, 7.108], [0.152, 6.511, 3.631], [8.616, 8.384, 6.403], [6.608, 7.469, 5.352], [8.389, 4.391, 9.239]], "O": [[7.131, 10.532, 7.906], [8.307, 4.698, 0.954], [7.565, 0.297, 5.726], [0.413, 7.768, 3.35], [3.502, 3.399, 3.863], [4.429, 1.075, 3.403], [5.589, 4.793, 3.791], [8.388, 4.332, 7.93], [1.773, 2.028, 10.278], [8.642, 8.856, 9.345], [10.2, 3.507, 3.926], [0.701, 5.299, 3.102], [4.568, 9.538, 2.418], [6.985, 11.104, 3.372], [1.726, 4.535, 8.347], [10.197, 6.081, 0.709], [2.695, 2.678, 7.288], [4.133, 8.424, 0.283], [2.448, 8.592, 1.839], [0.532, 2.453, 8.255], [9.011, 7.357, 7.321], [6.026, 6.782, 11.001], [7.542, 1.658, 7.642], [9.357, 9.484, 6.912], [10.563, 5.991, 4.703], [5.923, 3.451, 0.677], [1.159, 9.146, 11.053], [5.388, 7.84, 4.987], [8.701, 0.008, 10.424], [7.196, 3.585, 5.439], [5.536, 0.44, 0.994], [2.136, 0.326, 0.869], [3.395, 7.331, 6.938], [2.647, 8.576, 4.528], [1.146, 1.831, 2.858], [7.639, 3.368, 9.94], [7.012, 6.175, 5.53], [5.211, 2.986, 8.5], [8.872, 1.466, 3.962], [3.891, 5.016, 2.001], [0.787, 5.13, 10.616], [10.427, 1.962, 10.316], [2.427, 1.413, 4.851], [11.021, 8.518, 8.615], [9.231, 10.175, 4.213], [6.256, 0.716, 9.96], [4.899, 4.687, 6.312], [9.633, 2.497, 6.166], [1.184, 6.944, 0.833], [8.346, 2.09, 0.861], [2.348, 6.861, 9.335], [0.09, 1.339, 4.899], [0.528, 0.077, 9.239], [1.037, 10.307, 3.166], [10.406, 0.442, 1.254], [3.953, 0.803, 10.419], [3.364, 5.913, 4.274], [4.75, 7.94, 9.121], [3.343, 2.571, 0.908], [6.259, 9.307, 10.523], [4.68, 2.061, 5.685], [3.458, 4.726, 10.407], [0.986, 4.008, 5.396], [2.545, 9.312, 8.552], [7.611, 8.423, 5.549], [9.077, 5.302, 9.97]], "P": [[3.829, 1.954, 4.457], [0.101, 4.593, 4.404], [9.572, 8.563, 8.212], [0.471, 1.561, 9.489], [4.08, 4.848, 3.484], [9.993, 2.16, 4.756], [8.166, 11.157, 4.321], [2.837, 1.416, 0.106], [5.407, 8.031, 10.538]], "Si": [[7.485, 3.398, 0.455], [3.25, 7.873, 8.415], [1.639, 8.867, 3.373], [6.179, 4.806, 5.367], [9.407, 1.039, 0.181], [2.155, 5.305, 9.703]]}}, "structure_relaxed_by_dft": {"cubic_cell_side_angstrom": 11.203, "positions_angstrom": {"Al": [[4.284, 4.066, 0.556], [7.452, 10.275, 9.653], [0.757, 0.346, 1.99], [6.557, 2.172, 9.049], [1.058, 9.559, 9.39], [8.148, 3.115, 6.769], [5.43, 11.085, 2.592], [4.357, 3.231, 7.071], [3.729, 7.428, 5.276]], "B": [[1.706, 3.26, 7.91], [1.546, 8.235, 0.713], [0.309, 6.055, 0.309], [5.284, 0.621, 10.921], [9.183, 5.378, 0.163], [1.272, 1.553, 4.144], [3.852, 8.931, 1.534], [7.434, 0.341, 7.116], [0.181, 6.508, 3.654], [8.611, 8.412, 6.423], [6.619, 7.479, 5.349], [8.407, 4.398, 9.253]], "O": [[7.136, 10.555, 7.918], [8.301, 4.703, 0.958], [7.593, 0.299, 5.735], [0.432, 7.766, 3.376], [3.507, 3.414, 3.878], [4.45, 1.11, 3.399], [5.595, 4.789, 3.79], [8.417, 4.321, 7.942], [1.755, 2.012, 10.298], [8.641, 8.886, 9.357], [10.226, 3.498, 3.925], [0.714, 5.29, 3.099], [4.571, 9.579, 2.423], [6.983, 11.132, 3.393], [1.68, 4.527, 8.374], [10.211, 6.073, 0.731], [2.716, 2.712, 7.289], [4.125, 8.469, 0.28], [2.453, 8.608, 1.851], [0.55, 2.41, 8.246], [9.009, 7.384, 7.349], [6.003, 6.816, 11.049], [7.557, 1.667, 7.649], [9.369, 9.511, 6.935], [10.62, 5.968, 4.737], [5.918, 3.441, 0.663], [1.156, 9.167, 11.08], [5.388, 7.839, 5.001], [8.696, 0.011, 10.437], [7.22, 3.59, 5.438], [5.531, 0.443, 0.988], [2.147, 0.328, 0.871], [3.388, 7.328, 6.948], [2.661, 8.585, 4.534], [1.16, 1.826, 2.857], [7.648, 3.375, 9.954], [7.038, 6.184, 5.508], [5.236, 2.996, 8.493], [8.891, 1.458, 3.968], [3.9, 5.005, 2.004], [0.801, 5.129, 10.664], [10.426, 1.955, 10.293], [2.447, 1.419, 4.85], [11.017, 8.531, 8.643], [9.226, 10.184, 4.21], [6.26, 0.728, 9.967], [4.922, 4.701, 6.311], [9.646, 2.491, 6.163], [1.178, 6.965, 0.846], [8.361, 2.095, 0.853], [2.335, 6.855, 9.347], [0.093, 1.332, 4.89], [0.525, 0.064, 9.262], [1.033, 10.315, 3.161], [10.44, 0.46, 1.232], [3.949, 0.819, 10.425], [3.383, 5.925, 4.271], [4.734, 7.929, 9.147], [3.337, 2.574, 0.899], [6.242, 9.323, 10.511], [4.697, 2.084, 5.682], [3.456, 4.709, 10.407], [1.018, 3.964, 5.367], [2.536, 9.308, 8.575], [7.61, 8.447, 5.566], [9.088, 5.31, 9.993]], "P": [[3.843, 1.97, 4.46], [0.125, 4.573, 4.397], [9.574, 8.587, 8.233], [0.467, 1.547, 9.493], [4.088, 4.854, 3.486], [10.013, 2.151, 4.757], [8.172, 11.172, 4.327], [2.833, 1.419, 0.103], [5.389, 8.053, 10.558]], "Si": [[7.486, 3.399, 0.455], [3.239, 7.869, 8.429], [1.644, 8.881, 3.386], [6.202, 4.814, 5.361], [9.42, 1.041, 0.169], [2.145, 5.298, 9.718]]}}, "run_times": ["melt and quench on the learned potential PET-MAD-S 1.6 (with VASP's single points, to correct its pressure), 6 runs (96 to 102 atoms): 6,883 to 9,800 s each on 4 vCPUs (AMD EPYC).", "r²SCAN+rVV10 relaxation in VASP, 6 runs (96 to 102 atoms): 243 to 896 s each on 16 vCPUs (AMD EPYC, Intel Xeon).", "r²SCAN response to a field in VASP, 4 runs (99 to 102 atoms): 795 to 2,041 s each on 16 vCPUs (AMD EPYC, Intel Xeon).", "r²SCAN response to a field in VASP (again, by damped steps, as the Born charges had missed their sum rule), 4 runs (99 to 102 atoms): 911 to 3,360 s each on 16 vCPUs (AMD EPYC, Intel Xeon).", "r²SCAN+rVV10 force constants in VASP, 4 runs (99 to 102 atoms): 542 to 633 s each on 16 vCPUs (AMD EPYC, Intel Xeon).", "r²SCAN+rVV10 elastic constants in VASP, 6 runs (96 to 102 atoms): 881 to 977 s each on 16 vCPUs (AMD EPYC, Intel Xeon).", "HSE06 levels in VASP, 4 runs (99 to 102 atoms): 153 to 226 s each on 16 vCPUs (AMD EPYC, Intel Xeon).", "r²SCAN optical spectrum in VASP, 4 runs (99 to 102 atoms): 445 to 806 s each on 16 vCPUs (AMD EPYC)."]}